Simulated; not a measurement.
{"formula": "Dy3Co6Sn5", "space_group": "Immm", "property": "Mössbauer parameters", "of": {"nucleus": "119Sn"}, "method": {"name": "r²SCAN", "program": "our DFT code", "known_error": "In our tests its isomer shifts missed 27 measured ones by 0.12 mm/s on average, and its splittings were typically a quarter off, and too large for tin(II)."}, "notes": ["The parameters are for atoms at rest. Velocities are for the γ ray of 23.87 keV. The splitting has the sign of eQVzz, for the excited level's tabulated quadrupole moment Q of −132 mb (Stone, IAEA, INDC(NDS)-0833, 2021). A site's number counts its element's sites in the structure's order.", "The hyperfine field rests on the calculated magnetic order, leaves out its orbital and dipolar parts, and isn't given as a value. At Sb in Pd₂MnSb it was 15% too large (Phys. Rev. C 13, OSTI 7362589).", "The isomer shift is against CaSnO₃ or SnO₂, from the density at the nucleus by a straight line that is fitted to the measured shifts of 27 sites. How well it ranks similar crystals hasn't been tested. Any hyperfine field from the 4f moments of Dy is left out.", "Spin–orbit coupling is left out, which can move the gradients at and beside Sn. In our tests it moved some heavy elements' by next to nothing, and Bi's in Bi₂Se₃ by over half.", "The gradients are those of the magnetic state, whose order, uneven filling of the orbitals or slight distortion can give a site a gradient or an asymmetry that the structure's symmetry forbids.", "The remaining notes are on the crystal's structure and ground state.", "Dy is calculated as trivalent, with its 4f electrons held in the core, so their moment and levels are left out. Its PAW file is pslibrary's, regenerated with an added f projector that was set by agreement with VASP.", "r²SCAN puts the magnetic metals Cr, Fe and Co too low in energy beside many of their compounds, so one that has been made can seem unstable, most of all where that element is among its competing phases.", "The ground state's values with spin–orbit coupling are our DFT code's without it, plus the changes that VASP finds in r²SCAN, since our DFT code can't add it with our PAW files that hold 4f electrons in the core.", "r²SCAN can give a metal moments that are too large, or that the real one lacks, and can choose the wrong order."], "values": {"sites": {"Sn1": {"isomer_shift_mm_per_s": 1.52, "quadrupole_splitting_mm_per_s": -0.79, "Vzz_1e21_V_per_m2": 9.37, "asymmetry": 0.29, "Vzz_axis": "along a", "contact_hyperfine_field_T": null}, "Sn2": {"isomer_shift_mm_per_s": 1.74, "quadrupole_splitting_mm_per_s": -1.68, "Vzz_1e21_V_per_m2": 20.3, "asymmetry": 0.08, "Vzz_axis": "at 77° to its shortest bond (to Co)", "contact_hyperfine_field_T": null}}, "mean_isomer_shift_mm_per_s": 1.7}, "structure": {"cell": {"a": 4.239, "b": 9.764, "c": 12.504}, "sites": [["Dy", "2a", 0, 0, 0], ["Dy", "4i", 0, 0, 0.3181], ["Co", "4h", 0, 0.2061, 0.5], ["Co", "8l", 0, 0.2741, 0.1077], ["Sn", "2d", 0.5, 0, 0.5], ["Sn", "8l", 0, 0.3447, 0.322]], "relaxed_in": "r²SCAN", "starting_structure": "a calculated one from the Materials Project"}, "ground_state": {"method": "r²SCAN", "program": "our DFT code", "energy_above_hull_meV_per_atom": 55, "magnetic_order_without_4f_moments": "antiferromagnetic"}, "notes_on_the_results": {"notes": ["At Sn1 the calculation gives a contact hyperfine field of size 14.7 T.", "At Sn2 the calculation gives a contact hyperfine field of size 6.3 T.", "By Löwdin's projections, Sn1's valence shell holds 1.35 s and 3.27 p electrons, of which the p orbital along the axis of Vzz holds 1.07 electrons, and the two across it 1.10 each on average; Sn2's valence shell holds 1.39 s and 3.09 p electrons, of which the p orbital along the axis of Vzz holds 0.89 electrons, and the two across it 1.10 each on average. These counts move charge from anions to cations, so they compare only between sites with like neighbours, and to about 0.03 electron. In our tests such counts followed large changes of a gradient, but not always those of about 10%. In a few test crystals an s electron was worth about +3.6 mm/s of shift, and a p electron −0.4."]}, "run_times": {"this_property": ["Our DFT code, r²SCAN single point with electric field gradients, 2 runs (28 atoms, spin-polarised): 70 s (120 k-points) and 96 s (192 k-points) on 16 vCPUs (AMD EPYC).", "Our DFT code, r²SCAN single point (28 atoms, 192 k-points, spin-polarised): 2.0 min on 16 vCPUs (AMD EPYC).", "Together these used 77 vCPU-minutes."]}}